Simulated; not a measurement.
{"formula": "RbI", "space_group": "Fm-3m", "property": "the optical frequencies, with the atoms that move in each", "method": {"name": "lattice dynamics at Γ, starting from the crystal as relaxed in revPBE", "program": "our DFT code", "run_in": "revPBE", "as_run": ["Our DFT code calculated the vibrations at Γ by perturbation theory in revPBE, for the relaxed crystal."], "in_general": "The harmonic frequencies at the zone centre of the primitive cell are calculated in the ground state's own method and magnetic order, for a metal or an insulator. They leave out the longitudinal shift, anharmonicity and the rest of the zone, so they can't show that a crystal is stable. Against 15 or more crystals' measurements, r²SCAN's and HSE06's highest frequency was typically 2 or 3% off, more if soft. Our DFT code gives the force constants, or VASP the forces on displaced atoms, from which our own scripts take them. The scripts impose the crystal's symmetry and the acoustic sum rule, and find the modes."}, "notes": ["Our DFT code calculated the vibrations at Γ by perturbation theory in revPBE, for the relaxed crystal."], "structure": {"cell": {"a": 7.712}, "sites": [["Rb", "4a", 0, 0, 0], ["I", "4b", 0.5, 0.5, 0.5]], "relaxed_in": "revPBE", "starting_structure": "a measured one from the Crystallography Open Database"}, "values": {"lowest_optical_vibration_at_Γ_in_cm⁻¹": 53, "highest_vibration_at_Γ_without_the_longitudinal_shift_in_cm⁻¹": 53}, "notes_on_the_results": {"notes": ["Optical vibrations at Γ in cm⁻¹: 53 (×3). Its kinetic energy is 60% Rb and 40% I. In a polar crystal these are the transverse frequencies.", "Each element's frequency in cm⁻¹, if one of its atoms moved in every primitive cell, all in step, with the other atoms held, as a root mean square over sites and directions: Rb 41 and I 34. The root mean square of all the frequencies at Γ, with the three acoustic ones as zero, is 37 cm⁻¹."]}, "run_times": {"this_calculation": ["Our DFT code, revPBE DFPT Γ-point phonons with their ground state (2 atoms, 5×5×5 k-mesh): 9 s on 4 vCPUs (Intel Xeon)."]}}